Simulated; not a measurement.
{"formula": "LiPN2", "space_group": "I-42d", "property": "surface energy and band edges", "of": {"face": "(0 0 1)", "terminations": ["2 N, with LiP at 0.91 Å beneath it as cut", "LiP, with 2 N at 0.91 Å beneath it as cut"]}, "method": {"name": "r²SCAN on a slab", "program": "dft"}, "notes": ["The cut breaks 9.8 Li–N (2.09 Å) and 9.8 P–N (1.64 Å) bonds per nm², for the two new faces together.", "The slab's two sides differ, so its energy and stress are their means, and any pair of numbers is in the order of the terminations.", "The slab is bare and stoichiometric. A learned potential (PET-OMat) chose its cut.", "The remaining notes are on the crystal's structure and ground state.", "The gap in r²SCAN is typically 20 to 30% too narrow, by our tests."], "caution": "Some of these results are doubtful; see the notes after them.", "values": {"mean_surface_energy_J_per_m2": null, "ionisation_energy_eV": null, "electron_affinity_eV": null}, "structure": {"cell": {"a": 4.527, "c": 7.252}, "sites": [["Li", "4a", 0, 0, 0], ["P", "4b", 0, 0, 0.5], ["N", "8d", 0.3314, 0.25, 0.125]], "relaxed_in": "r²SCAN", "starting_structure": "a measured one from the Crystallography Open Database", "slab": {"atoms": 80, "thickness_A": 18.1, "surface_cell": {"a": 6.4, "b": 6.4, "gamma": 90.0}}}, "ground_state": {"method": "r²SCAN", "program": "dft", "energy_above_hull_meV_per_atom": 0, "magnetic_order": "none"}, "notes_on_the_results": {"notes": ["As cut, the slab has an electric field inside, from a polar cut or from charge that passes between its sides, and it wasn't relaxed. Another termination of this face needn't have one. Such a field tilts a slab's levels, and makes its energy depend on its thickness. So its figures are unreliable, and none is given as a value."], "on_the_method": {"known_error": "None applies, since it gives no value."}}, "run_times": {"this_property": ["The learned potential PET-OMat, first guess at the structure, which DFT may not use (8 atoms): 7 s on 4 vCPUs (Intel Xeon).", "The learned potential PET-OMat, screening and relaxations of candidate slabs, 3 runs (at most 128 atoms): from 1.7 min (1 face) to 13 min (13 faces) on 16 vCPUs, summing to 17 min.", "r²SCAN relaxation in a fixed cell (32 atoms, 16 k-points, cell with vacuum, 7 steps): 69 s on 4 vCPUs (Intel Xeon Platinum 8488C).", "r²SCAN single point, 3 runs: from 4 s (8 atoms, 200 k-points) to 40 s (32 atoms, 25 k-points, cell with vacuum) on 4 vCPUs, summing to 81 s.", "r²SCAN relaxation in a fixed cell, 5 runs (cell with vacuum): from 11 s (24 atoms, 16 k-points, 7 steps) to 50 s (80 atoms, 8 k-points, 8 steps) on 16 vCPUs (Intel Xeon), summing to 2.5 min.", "r²SCAN single point, 12 runs: from 13 s (48 atoms, 25 k-points, cell with vacuum) to 3.7 min (80 atoms, 84 k-points, cell with vacuum) on 16 vCPUs, summing to 12 min.", "r²SCAN single point, 8 runs: from 8 s (8 atoms, 175 k-points) to 33 s (48 atoms, 6 k-points, cell with vacuum) on 4 vCPUs (Intel Xeon), summing to 2.4 min.", "r²SCAN single point with band energies, 3 runs (cell with vacuum): from 25 s (48 atoms, 25 k-points, bands at 38 k-points) to 55 s (80 atoms, 15 k-points, bands at 22 k-points) on 16 vCPUs, summing to 1.8 min.", "r²SCAN single point with band energies, 2 runs (8 atoms, bands at 1 k-point): 4 s (75 k-points) and 6 s (5×5×5 k-mesh) on 4 vCPUs (Intel Xeon).", "HSE06 single point with band energies (8 atoms, 75 k-points, bands at 3 k-points): 7 s on 16 vCPUs (AMD EPYC).", "HSE06 single point, 3 runs (cell with vacuum): from 16 s (24 atoms, 9 k-points) to 29 s (48 atoms, 6 k-points) on 16 vCPUs, summing to 65 s.", "Together these used 9.6 vCPU-hours.", "These runs were for 6 cuts of its faces together."]}}